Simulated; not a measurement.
{"material": "amorphous Si₆₀B₄₀ oxynitride with 46% N", "nominal_atomic_percent": {"B": 16.24, "N": 27.33, "O": 32.08, "Si": 24.36}, "how_its_cells_were_made": "The learned potential PET-MAD-S 1.6 cooled 6 melts of about 99 atoms (starting temperature 3800 to 4200 K) at 110 K/ps, with its pressure corrected to DFT's, to 45% of their starting temperature, and then to 300 K in a few ps. VASP, in r²SCAN+rVV10 without spin, then relaxed each glass's atoms and volume at 0 K. Springs kept the hot anions from pairing. So fast a quench leaves more disorder than a real glass has, and the composition may really crystallise or unmix.", "caution": "Some of these results are doubtful; see the notes after them.", "cell": "Number 2 of 6. One cell's values scatter about the glass's.", "atoms_in_the_cell": {"B": 17, "N": 27, "O": 33, "Si": 24}, "structure": {"method": "A learned potential's quench, last relaxed in r²SCAN+rVV10 by our DFT code.", "cubic_cell_side_angstrom": 10.912, "positions_angstrom": {"B": [[7.25, 6.28, 2.38], [10.43, 7.83, 5.44], [9.08, 1.55, 9.49], [6.96, 2.59, 3.93], [2.76, 4.96, 7.93], [10.74, 10.37, 9.58], [5.89, 4.93, 0.76], [4.85, 5.0, 9.38], [1.82, 7.45, 5.26], [3.15, 3.14, 2.94], [8.94, 3.1, 7.89], [7.88, 7.38, 9.71], [2.66, 1.98, 7.68], [8.18, 8.64, 0.88], [0.97, 5.22, 4.1], [8.75, 5.81, 5.79], [0.71, 3.64, 7.8]], "N": [[0.27, 9.51, 10.7], [0.78, 4.17, 5.07], [3.11, 2.8, 4.42], [7.15, 7.18, 8.7], [9.17, 9.21, 1.71], [4.73, 4.95, 10.81], [3.59, 4.29, 2.23], [0.73, 8.49, 5.18], [5.91, 5.77, 1.99], [8.45, 2.77, 9.24], [8.49, 5.69, 1.82], [1.64, 2.67, 7.06], [6.37, 1.88, 4.92], [9.49, 7.02, 5.69], [3.72, 1.44, 8.13], [1.39, 4.68, 8.49], [7.52, 3.22, 2.95], [1.89, 5.46, 0.26], [0.14, 7.23, 1.41], [2.67, 1.94, 2.28], [6.07, 4.62, 8.67], [3.14, 4.83, 6.53], [9.76, 0.47, 9.5], [6.99, 4.12, 0.35], [1.39, 0.39, 4.48], [10.2, 3.58, 7.46], [8.65, 7.65, 10.83]], "O": [[7.66, 5.59, 6.58], [2.9, 8.95, 9.91], [9.51, 3.35, 1.06], [2.71, 8.99, 3.69], [6.25, 0.87, 7.58], [2.63, 0.45, 10.8], [10.83, 2.14, 3.04], [1.06, 7.24, 9.2], [0.65, 9.92, 8.5], [0.54, 1.73, 0.57], [9.04, 0.88, 1.71], [7.35, 10.16, 3.31], [5.19, 8.71, 3.34], [4.04, 0.19, 3.69], [10.05, 2.0, 5.42], [7.99, 2.82, 6.9], [6.84, 8.81, 1.15], [9.15, 4.66, 5.1], [4.97, 10.62, 9.8], [3.67, 5.45, 8.81], [7.36, 7.36, 3.23], [2.97, 7.49, 5.99], [4.45, 5.9, 4.36], [5.28, 6.53, 6.82], [10.26, 5.55, 10.37], [3.03, 6.77, 2.23], [3.99, 9.74, 1.32], [1.58, 6.35, 4.52], [5.84, 2.15, 9.78], [0.87, 5.08, 2.75], [0.69, 9.7, 2.49], [9.75, 10.77, 4.02], [2.8, 3.0, 10.78]], "Si": [[8.14, 4.0, 1.64], [9.63, 6.42, 0.72], [5.15, 1.02, 8.84], [4.29, 5.79, 2.76], [6.83, 1.83, 6.45], [6.86, 3.42, 9.72], [10.21, 2.01, 1.56], [2.27, 3.6, 5.69], [4.01, 6.19, 5.91], [1.27, 9.64, 4.01], [1.33, 8.8, 9.54], [2.78, 1.21, 3.83], [10.21, 3.61, 5.68], [10.75, 1.13, 4.28], [8.81, 10.54, 2.71], [2.16, 1.75, 0.68], [3.23, 4.42, 0.5], [6.69, 8.77, 2.79], [3.68, 10.15, 10.69], [6.57, 6.0, 7.67], [3.97, 9.66, 2.94], [1.52, 6.23, 1.73], [10.81, 8.93, 1.31], [0.89, 5.73, 9.8]]}}, "density": {"method": "The volume that VASP's r²SCAN+rVV10 gave after the learned potential's quench.", "known_error": "It was 4% from the measured density (root mean square) in 45 oxide glasses and dense films.", "g_per_cm3": 2.25}, "thermal_conductivity": {"method": "Calculated by the harmonic theory of Allen and Feldman, in r²SCAN+rVV10 without spin, by our plane-wave PAW DFT code. That relaxed the cell's atoms again at its volume, to 0.003 eV/Å, and found its force constants by perturbation theory, at 500 eV and Γ. They were interpolated to 4×4×4 wavevectors, with the long-ranged forces of the Born charges. A mode's diffusivity sums its couplings to the others by the heat flux, and we gave that sum's delta function a Gaussian's standard deviation of 1.8 meV, which is four spacings of the lower half of the modes. The modes have Bose–Einstein statistics, and the structure is frozen at every temperature. Anharmonicity, the long free paths of sound waves, any electrons' heat and a film's interfaces are left out.", "known_error": "It usually reads low, and it failed its check on films. For about 55 bulk oxide glasses at room temperature, it gave a median 0.8 of the measured value, and 0.65 to 1.1 for eight in ten. About a quarter of those were measured as diffusivities, which we multiplied by our own heat capacities. For 19 oxide and nitride films the median was 0.8 too, but that range was 0.5 to 1.6, and it predicted the changes between one laboratory's films no better than assuming none. In–Zn and In–Ga–Zn oxides read 0.45 to 0.75, and no oxide of Hf or Zr could be checked. Other temperatures are nearly unchecked, and the cold values can be much lower still, as Si₃N₄'s was at 100 K.", "at_300_k_w_per_m_k": 0.834, "along_x_y_and_z_at_300_k_w_per_m_k": [0.972, 0.773, 0.756], "by_temperature_w_per_m_k": {"100 K": 0.341, "150 K": 0.515, "200 K": 0.649, "250 K": 0.753, "300 K": 0.834, "400 K": 0.948, "500 K": 1.02, "600 K": 1.07}}, "dielectric_response": {"method": "Perturbation theory in r²SCAN+rVV10 by our DFT code, on a shifted 2×2×2 mesh, with the ions' part from the harmonic modes at Γ. One soft mode can dominate that part in a cell.", "known_error": "These weren't themselves checked against measurements. In 356 oxide cells both constants were a median 2% above those of a method in VASP, whose static constant erred by about 25% against measured oxides. That one was 1.6 to 1.8 times too high for five of nine films with much La or Zr, and only 0.4 to 0.6 of the four highest measured constants, those of Nb₂O₅, SrTa₂O₆, LaLuO₃ and a bismuth borate.", "electronic_dielectric_constant": 2.73, "static_dielectric_constant": 4.66, "mean_born_charges_e": {"B": 1.93, "N": -2.01, "O": -1.71, "Si": 3.24}}, "notes_on_the_results": {"caution": ["In this cell, as last relaxed in r²SCAN+rVV10 by our DFT code, boron has only two neighbours within 2 Å at 5 of 17 sites. The learned potential's fast quench often leaves such atoms, which a real glass needn't have. In r²SCAN+rVV10, cells with them typically have a harmonic mode at 1,800 to 2,100 cm⁻¹, which cells without them lack."]}, "run_times": ["r²SCAN+rVV10 relaxation, perturbation theory with a field and Allen–Feldman sums in our DFT code (101 atoms): 457 s on 16 vCPUs (Intel Xeon)."]}